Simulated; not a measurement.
{"formula": "Mg2Pt", "space_group": "I4/mcm", "property": "Seebeck coefficient against doping and temperature", "of": {"carriers": "holes"}, "method": {"name": "Boltzmann equation at a constant relaxation time, on HSE06's bands with spin–orbit coupling, as our own script fitted them to its levels and r²SCAN's", "program": "The DFT code and BoltzTraP2 26.3.1", "known_error": "In our tests on five undoped semimetals at 300 K, it had the wrong sign in two, and missed the measured coefficients by 8 to 79 μV/K, while it gave another, Fe₂VAl, a false gap of about 1 eV. In later tests with the DFT code on ScAs and WSi₂, whose bands overlap by over 1 eV, it had the right signs, and missed their small coefficients by up to 7 μV/K. Our only test on a doped crystal whose bands overlap by over 0.1 eV in r²SCAN was Cu₃SbSe₄, which is really a semiconductor, and there it missed measured coefficients by up to 370 μV/K."}, "notes": ["BoltzTraP2 interpolated the bands from 764 k-points that symmetry leaves distinct, and misses further points near the edges by about 24 meV.", "Each mass is that of one parabolic band with as many holes and the same conductivity or Seebeck coefficient. Those are of the holes alone, and count the undoped crystal's own among them.", "The values without an axis are for grains of all orientations side by side.", "While one sign of carrier conducts, the coefficient depends on how the relaxation time changes with energy, and not on its length. The second set of values has scattering in proportion to the density of states, which in doped crystals missed measurements by more, nearly always falling short, and sometimes had the wrong sign. Among undoped semimetals it had the measured sign in CoSi, NbP, NbAs, TaAs and ScAs, but on r²SCAN's bands not in Fe₂VAl.", "Doping only moves the Fermi level in the static crystal's bands, which is crude at 10²¹ per cm³. Phonon drag and polarons are left out, and whether the crystal can be so doped or so heated isn't calculated."], "caution": "Some of these results are doubtful; see the notes after them.", "structure": {"cell": {"a": 6.314, "c": 5.643}, "sites": [["Mg", "8h", 0.1829, 0.6829, 0], ["Pt", "4a", 0, 0, 0.25]], "relaxed_in": "r²SCAN", "starting_structure": "a calculated one from the Materials Project"}, "values": {"seebeck_coefficient_microvolt_per_K": null}, "ground_state": {"method": "r²SCAN", "program": "dft", "energy_above_hull_meV_per_atom": 0, "magnetic_order": "none"}, "notes_on_the_results": {"notes": ["The fit to HSE06's levels misses by more than our check allows. The interpolation misses further points near the edges by about 24 meV, which is more than our check allows. So the figures are only a guide, and aren't counted as this crystal's values.", "The bands are r²SCAN's, corrected by a fit to HSE06's own levels at 90 k-points. Near the edges the fit misses a point that is left out of it by about 61 meV, on average.", "The bands have an overlap of 0.81 eV, against an overlap of 0.70 eV in r²SCAN with spin–orbit coupling. A narrow gap or an overlap can change much with the method, and these results with it.", "Within 0.3 eV of their top, the valence bands have maxima at a point near k = (0, 0, 0.14) (2 valleys) and at a point near k = (0.18, 0.17, 0.06) (8 valleys, 0.18 eV lower). Here k is in the reciprocal axes of the conventional cell. Valleys with a barrier of under 15 meV between them count as one.", "If the real crystal has a gap, even HSE06 may leave it too narrow or closed, since the structure was relaxed without one, which can move the bonds that set it.", "The undoped crystal's own electrons and holes change the coefficient by 10 μV/K or more up to 10²¹ per cm³ at 300 K, up to 10²¹ at 600 K and up to 10²¹ at 900 K, and the second set's often at heavier doping and lower temperature too. Those values, of which some even have their sign reversed, hang on the overlap, and on giving electrons and holes the same relaxation time.", "The undoped values hang on the overlap, and the coefficient above all on the assumption that electrons and holes have the same relaxation time.", "The highest power factor is sought among the dopings of 10¹⁷ to 10²¹ per cm³ that give the coefficient the carriers' own sign, and leave the Fermi level within 0.5 eV of the overlap. At 300, 600 and 900 K it is still rising at one of those limits. At 300, 600 and 900 K its coefficient is under 100 μV/K in size, so the carriers' own conduction of heat would leave a poor thermoelectric."]}, "run_times": {"this_property": ["r²SCAN+SOC single point with band energies, 11 runs (6 atoms, 8×8×8 k-mesh): from 6 s (bands at 9 k-points) to 18 s (bands at 134 k-points) on 16 vCPUs (AMD EPYC), summing to 2.2 min.", "Gaussian-process model of a hybrid's correction to the bands, 5 runs: 2 to 3 s each on 4 vCPUs (Intel Xeon), summing to 11 s.", "HSE06+SOC single point with band energies, 4 runs (6 atoms, 45 k-points, light settings): from 2.6 min (bands at 19 k-points) to 3.6 min (bands at 24 k-points) on 16 vCPUs (AMD EPYC), summing to 13 min.", "BoltzTraP2, band interpolation and Boltzmann transport (6 atoms, 7 bands, 764 irreducible k-points): 27 s on 4 vCPUs (Intel Xeon).", "BoltzTraP2, band interpolation and search for valleys (6 atoms, 7 bands, 764 irreducible k-points): 22 s on 4 vCPUs (Intel Xeon).", "Together these used 4.0 vCPU-hours."]}}